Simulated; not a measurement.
{"formula": "LaHfSbO6", "space_group": "P312", "property": "band gap", "method": {"name": "HSE06, without phonons or spin–orbit coupling, but for the values that name the coupling", "program": "dft"}, "notes": ["The change that spin–orbit coupling makes to the gap is from HSE06 made self-consistent with it."], "values": {"band_gap_eV": 5.2, "gap_type": "indirect", "valence_top_at": "M", "conduction_bottom_at": "Γ", "least_direct_gap_eV": 5.25, "least_direct_gap_at": "Γ", "band_gap_with_spin_orbit_eV": 5.19, "least_direct_gap_with_spin_orbit_eV": 5.22}, "structure": {"cell": {"a": 5.394, "c": 5.153}, "sites": [["La", "1a", 0, 0, 0], ["Hf", "1d", "1/3", "2/3", 0.5], ["Sb", "1f", "2/3", "1/3", 0.5], ["O", "6l", 0.3747, 0.0131, 0.285]], "relaxed_in": "r²SCAN", "starting_structure": "a calculated one, made by putting other elements into a structure from the Materials Project or the Crystallography Open Database and relaxing it with the learned potential PET-OMat"}, "ground_state": {"method": "r²SCAN", "program": "dft", "energy_above_hull_meV_per_atom": 37, "band_gap_eV": 4.09, "band_gap_with_spin_orbit_eV": 4.09, "magnetic_order": "none"}, "notes_on_the_results": {"on_the_method": {"known_error": "In our tests on crystals other than halides to which it gave 4 to 6 eV, HSE06 missed 14 measured band gaps by 0.4 eV on average, nearly always too narrow, and 28 edges of absorption by as much, either way."}}, "run_times": {"this_property": ["HSE06 single point with band energies, 2 runs (9 atoms): 10 s (36 k-points, bands at 2 k-points) and 18 s (4×4×4 k-mesh, bands at 1 k-point) on 16 vCPUs.", "HSE06+SOC single point with band energies (9 atoms, 36 k-points, bands at 2 k-points): 67 s on 16 vCPUs (Intel Xeon).", "Together these used 25 vCPU-minutes."]}}